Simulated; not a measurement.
{"step": "Al(C2H5)3* + RuCl4* → Al(C2H5)3Cl* + RuCl3*", "face": "RuAl(100)", "about": "Part of a network of reactions for the thermal atomic layer deposition of RuAl on itself. The slab was cut from the crystal at rev-vdW-DF2's lattice (a = 2.993 Å), and is 8.8 Å thick, with its lowest 57% of atoms held and Al outermost. In rev-vdW-DF2 it had the lowest surface energy of 8 endings of 5 low-index faces that aren't polar, each in its smallest cell, at chemical potentials midway between those of the film's equilibria with its two neighbouring solids. In rev-vdW-DF2's tests of this slab with Cl, CO and an adatom, a finer k-mesh than the energies' moved an energy of adsorption by up to 0.02 eV (0.9%), a wider cell (where the site was the same) by 0.02 eV (0.9%), and more held layers by 0.02 eV (1.2%), where the percentages are of those energies' mean size.", "method": "Plane-wave PAW DFT in our DFT code. rev-vdW-DF2 made the structures and vibrations, from starts that learned potentials proposed, and r²SCAN+rVV10, optB88-vdW and RPBE are single points on those structures. optB88-vdW is close kin to rev-vdW-DF2, so their agreement shows little, and RPBE has no dispersion, so it binds large fragments too weakly. A star marks what is adsorbed. Each fragment is alone in its cell on a clean face, where a film that grows is crowded and rough. Energies are electronic, with no zero-point energy unless they say so. The slab is Al72Ru54, with its lowest 72 atoms held, in a cell of 1.61 nm² by 27.5 Å, with a dipole correction. Its k-mesh is 2×2 shifted for structures and 3×3 for energies, which are extrapolated from a Gaussian smearing of 0.2 eV. Each energy had a search for lower electronic states. rev-vdW-DF2's also tested for a magnet, and the other methods have spin only where it found one. Wavenumbers are with the slab held still, so by the reduced mass the stretch of a bond to one of its atoms is too low, by up to about half where that atom is much the lighter. Reactants and products are each at their lowest found, and apart, from runs that aren't among those timed here. For a metal complex that any cycle doses, a whole silane, H2, O2, O3 and N2O, that is only among the forms in which it lands from the gas. Atoms count as bonded within 1.22 times the sum of their covalent radii plus 0.1 Å, and hollows of different stacking aren't told apart.", "search": "The learned potential PET-MAD began 18 scans and 40 guesses with the bonds half made, and refined the lowest, which it also tried at 24 other places. Another learned potential climbed from 32 copies of the lowest tops. DFT tried 2 of the lowest paths, and a lower one may exist. Moves between sites and conformers are taken to be faster than the step. One calculator jumped between all these structures, which is the likely cause of any warning on its trajectory's energy.", "known_errors": ["Against 15 barriers of small molecules on Ru, Rh, Ir and NiAl, derived from measurements (three are those of functionals that match molecular beams, one of them RPBE), the mean absolute error was 0.41 eV (46% of the mean size) in rev-vdW-DF2, 0.50 (55%) in r²SCAN+rVV10, 0.35 (39%) in optB88-vdW and 0.16 (18%) in RPBE. On average rev-vdW-DF2 put the 7 from the gas 0.56 eV (77%) too low, the 5 splittings on the surface 0.29 eV (31%) too low and the 3 recombinations 0.28 eV (22%) too high. In rev-vdW-DF2, 29 differences between them of over 0.2 eV (0.87 on average) were 58% off, and 86% had the right sign. So rev-vdW-DF2 missed our pass mark (0.2 eV and 25%, with differences under 50% off and 85% right in sign). RPBE met it. Trends between faces are barely tested. No measured case had a halogen, a precursor or a large ligand, or was on Mo or a silicide.", "In all 26 whole reactions that were checked against tabulated enthalpies (of metal halides, carbonyls and RuO₄), all four methods put the way from the gaseous precursor to the film too far uphill, by a mean 1.6 to 1.9 eV a molecule (47% to 57% of the mean size). Their spread doesn't show this error, and how it's shared among the steps is unknown.", "A random 162 steps were searched again on PET-MAD alone, about three times as hard and from another seed. In rev-vdW-DF2 its top was over 0.1 eV lower (about 14% of a typical barrier) in 24, and that much higher in 11. Only 10 of the lower ones were converged saddles that lead to the products, and those were at most 0.5 eV lower.", "As a test of the program alone, VASP made r²SCAN+rVV10 single points on the same structures for 1099 steps of smaller fragments without spin. Its barriers differed from our DFT code's by a mean 0.004 eV (0.6% of their mean size), and by at most 0.03."], "outcome": "On the lowest proposed path DFT couldn't converge this step's saddle, so the barrier is only an estimate, which may be too high or too low. The top is no stationary point: DFT relaxed it with its reacting coordinates held where PET-MAD's path was highest, and with springs on any other bond within the adsorbate that was about to part. ", "reaction_energy_eV": {"rev-vdW-DF2": 0.11, "r²SCAN+rVV10": 0.42, "optB88-vdW": -0.06, "RPBE": -0.41, "range": "0.83 eV, 332% of their mean size (0.48 eV without RPBE)", "signs": "differ"}, "in_rev-vdW-DF2": {"apart": {"Al(C2H5)3*": "Al to 4 Al and 1 Ru; C to 1 Al (×2)", "RuCl4*": "Ru to 4 Al; Cl to 1 Al (×4)", "Al(C2H5)3Cl*": "C to 1 Al; Cl to 1 Al", "RuCl3*": "Ru to 4 Al and 1 Ru; Cl to 1 Al (×3)"}, "at_the_top": {"bonds_to_the_slab_Å": {"Al1–Al(s)": [2.58, 2.59, 2.98, 2.99], "Al1–Ru(s)": [2.67], "C2–Al(s)": [2.2], "C16–Al(s)": [2.24], "Ru23–Al(s)": [2.4, 2.71, 2.74, 2.92], "Ru23–Ru(s)": [3.14], "Cl24–Al(s)": [2.24], "Cl25–Al(s)": [2.27], "Cl26–Al(s)": [2.25]}, "own_bonds_Å": {"Al1–C2": 2.21, "C2–C5": 1.54, "Al1–C9": 2.0, "C9–C12": 1.54, "Al1–C16": 2.13, "C16–C19": 1.54, "Ru23–Cl24": 2.43, "Ru23–Cl26": 2.43, "Ru23–Cl27": 2.34}, "bader_charge_e": -3.47, "bader_charges_e": {"Al1": 2.09, "C2": -0.85, "C5": 0.01, "C9": -0.66, "C12": 0.03, "C16": -0.89, "C19": 0.03, "Ru23": -0.38, "Cl24": -0.72, "Cl25": -0.81, "Cl26": -0.72, "Cl27": -0.53}, "work_function_eV": {"clean": 3.39, "with_it": 4.56}, "d_band_centre_of_the_bonded_atoms_when_clean_eV": -1.23, "largest_move_of_a_slab_atom_Å": 0.32, "wavenumbers_cm-1": "7i 41 47 52 62 67 72 80 90 106 116 125 126 147 152 158 166 170 177 193 205 222 230 232 239 249 268 269 280 289 299 306 331 397 435 452 499 566 572 879 882 894 937 943 949 976 980 984 1173 1177 1187 1191 1200 1211 1342 1351 1358 1360 1364 1371 1416 1424 1433 1441 1444 1457 2841 2852 2858 2870 2884 2885 2903 2922 2928 2952 2964 2982 2986 2995 2998", "structure_Å": "Al1 0.00 0.00 1.74; C2 0.16 -2.11 2.38; H3 0.45 -1.46 3.23; H4 1.09 -2.70 2.31; C5 -1.00 -2.99 2.86; H6 -1.98 -2.49 2.81; H7 -0.86 -3.33 3.90; H8 -1.07 -3.91 2.25; C9 1.14 1.10 2.96; H10 0.92 2.17 2.77; H11 2.20 0.99 2.66; C12 1.01 0.80 4.46; H13 -0.03 0.85 4.81; H14 1.39 -0.21 4.69; H15 1.59 1.50 5.08; C16 -2.00 0.30 2.43; H17 -1.62 -0.35 3.24; H18 -2.96 -0.23 2.27; C19 -2.30 1.68 3.04; H20 -2.95 2.28 2.39; H21 -1.39 2.28 3.21; H22 -2.82 1.57 4.00; Ru23 6.92 -1.88 1.86; Cl24 6.70 -4.24 2.36; Cl25 3.67 -1.63 2.37; Cl26 6.77 0.50 2.34; Cl27 8.13 -1.88 3.86; Ru(s) 0.19 0.18 -0.92; Al(s) 0.20 -2.05 0.18; Al(s) 0.20 2.41 0.01; Al(s) 2.44 0.18 0.02; Al(s) -2.07 0.21 0.19; Ru(s) 6.53 -1.91 -1.26; Al(s) 4.48 -1.89 0.26; Al(s) 8.63 -1.92 0.17; Al(s) 6.55 -3.98 0.14; Al(s) 6.57 0.18 0.12"}}, "notes": ["Whatever has over nine atoms other than H is in a wider cell than the rest. Each energy is taken against its own cell's clean slab."], "doubts": ["Some of these results are doubtful; see the notes after them."], "notes_on_the_results": {"doubts": ["Al(C2H5)3Cl* has a pose 0.18 eV lower in rev-vdW-DF2 that counts as broken, though its Al–C distance is only 2.81 Å, so its energy depends on where a bond is taken to end.", "RuCl3* is 0.34 eV higher in rev-vdW-DF2 in the lowest pose found with no bond past the usual limit."]}, "run_times": ["a search for a fragment's poses with the learned potential PET-MAD (148 atoms): 2,093 s on 16 vCPUs (AMD EPYC).", "a search for a step's saddles with the learned potential PET-MAD (153 atoms): 2,507 s on 16 vCPUs (AMD EPYC).", "rev-vdW-DF2 search for a saddle and its ends in our DFT code, with the learned potential PET-MAD choosing the steps (153 atoms): 6,038 s on 16 vCPUs (Intel Xeon).", "rev-vdW-DF2 relaxation of a slab in our DFT code (126 atoms): 84 s on 16 vCPUs (AMD EPYC).", "rev-vdW-DF2 single point on a slab in our DFT code, with a search for lower electronic states, 3 runs (126 to 153 atoms): 52 to 442 s each on 16 vCPUs (AMD EPYC).", "r²SCAN+rVV10 single point on a slab in our DFT code, with a search for lower electronic states, 2 runs (126 to 153 atoms): 287 to 325 s each on 16 vCPUs (AMD EPYC).", "optB88-vdW single point on a slab in our DFT code, with a search for lower electronic states, 2 runs (126 to 153 atoms): 89 to 91 s each on 16 vCPUs (AMD EPYC).", "RPBE single point on a slab in our DFT code, with a search for lower electronic states, 2 runs (126 to 153 atoms): 63 to 102 s each on 16 vCPUs (AMD EPYC, Intel Xeon).", "searches for saddles and their ends with a learned potential, and not DFT (153 atoms): 43 s on one shared H100.", "rev-vdW-DF2 force constants of an adsorbate by finite differences in our DFT code, 5 runs (153 atoms): 963 to 1,179 s each on 16 vCPUs (AMD EPYC, Intel Xeon)."]}